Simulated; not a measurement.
{"formula": "BaZrO3", "space_group": "I4/mcm", "property": "point defect", "of": {"defect": "Dy on Ba's site"}, "method": {"name": "r²SCAN supercell at one k-point, searched from several starting structures in PBEsol, corrected for its size, and set against HSE06's band edges, with the 4f electrons of Dy held in the core, as many as Dy³⁺ has", "program": "VASP 6.6.1, with our DFT code for the band edges and the permittivity, and pydefect 0.10.1 for the correction", "known_error": "This sort of defect wasn't checked systematically, but donors' levels deeper than 0.1 eV were 0.4 eV from measured ones on average, and anion vacancies' 0.6 eV; any level at which the 4f shell of Dy gains or loses an electron is missing, and so is any charge that needs one; formation energies were 0.5 eV off for Schottky and Frenkel pairs, nearly all in halides, and a like calculation of neutral oxygen vacancies was 0.8 eV off."}, "notes": ["Charges from +1 to −1 were calculated, in a supercell of 60 atoms whose images lie 10.3 Å apart. There, at one mean-value k-point, away from Γ, VASP relaxed eight defect structures with PBEsol, and then, with r²SCAN, the best at each charge that the defect held. A relaxation stops, often at its first step in the second functional, once it is predicted to gain under 4 meV more in the first or 8 meV in the second, and that gain is counted. One that runs out of steps may have up to 50 meV left. The size correction (after Kumagai and Oba) uses a static permittivity of 53.", "Places off the site weren't searched at a charge of +1, and so small an ion may lie lower at one. Only the nearest neighbours are listed, so longer bonds may be left out. HSE06 often makes so wide a gap too narrow, by a few tenths of an eV or, in the widest, by over 2 eV, so levels may lie further from one edge or both than is given, and one just inside the true gap may be missed. The edges' error also passes into the formation energies of charged states, and of those with a shallow or localised carrier.", "The remaining notes are on the crystal's structure and ground state.", "The gap in r²SCAN is typically 20 to 30% too narrow, by our tests."], "caution": "Some of these results are doubtful; see the notes after them.", "structure": {"cell": {"a": 5.946, "c": 8.412}, "sites": [["Ba", "4b", 0, 0.5, 0.25], ["Zr", "4c", 0, 0, 0], ["O", "4a", 0, 0, 0.25], ["O", "8h", 0.2429, 0.7429, 0]], "relaxed_in": "r²SCAN", "starting_structure": "a calculated one from the Materials Project"}, "values": {"host_band_gap_eV": 4.7, "stable_charges": [1, 0], "further_charges_may_be_stable": true, "transition_levels": [{"charges": "+1/0", "above_valence_band_eV": 4.7, "below_conduction_band_eV": 0.0, "kind": "shallow donor"}], "formation_energy_with_fermi_level_at_valence_band_top_eV": {"+1": -2.71, "0": 1.98}, "formation_energy_with_fermi_level_in_mid_gap_eV": -0.36, "growth_for_these_energies": {"favours_the_defect": "most", "chemical_potentials_from_elements_at_0_K_eV": {"Dy": -1.29, "Ba": -0.85}, "in_equilibrium_with": ["solid Dy₂O₃ from the Materials Project", "solid ZrO (structure by analogy)", "solid Dy₄Zr₃O₁₂ (structure by analogy)"]}}, "ground_state": {"method": "r²SCAN", "program": "our DFT code", "energy_above_hull_meV_per_atom": 0, "magnetic_order": "none"}, "notes_on_the_results": {"notes": ["Aligned by the mean electrostatic potential, HSE06's valence-band top lies 0.72 eV below r²SCAN's, and its conduction-band bottom 0.28 eV above r²SCAN's, whose gap is 3.69 eV with the supercell's settings. Unless it is said below, a deep level stays put while those edges move, so its depth changes by that edge's shift.", "The level (+1/0) is shallow: no deeper state of its electron was found by a search that began in PBEsol, and a hydrogen-like model with a calculated band mass of 0.65 free-electron masses binds it by under 0.01 eV.", "At a charge of +1, it has 6 O at 2.26 to 2.45 Å, where Ba had 12 O at 2.93 to 3.02 Å (of which 6 O are now 3.41 to 3.62 Å away), and lies 0.7 Å off the site.", "The 4f electrons of Dy are held in the core, so any band edge, level or trapping that they would bring is left out. At a charge of −1 the extra electrons spread widely from each of the search's usual starting structures that settled in PBEsol, whose conduction band lies too low. So four distorted starting structures were relaxed again at a k-point where that band lies 0.16 eV higher. None gave a settled structure with those electrons localised in the gap. A DX centre isn't ruled out.", "O₂ is taken as no richer than at 1000 K and 1 bar, and all else is at 0 K. With the Fermi level less than 2.71 eV above the valence-band top its energy is below zero, so it would form until it had pushed the Fermi level back."]}, "run_times": {"this_property": ["Our DFT code, r²SCAN single point, 2 runs (10 atoms): 7 s (75 k-points) and 11 s (245 k-points) on 4 vCPUs (AMD EPYC).", "Our DFT code, HSE06 single point (10 atoms, 75 k-points): 12 s on 16 vCPUs (AMD EPYC).", "Our DFT code, r²SCAN single point with band energies (10 atoms, 5×5×5 k-mesh, bands at 4 k-points): 5 s on 4 vCPUs (AMD EPYC).", "Our DFT code, r²SCAN DFPT Γ-point phonons, permittivity and Born charges with their ground state (10 atoms, 75 k-points, further k-points of its own for the field's response): 11 s on 16 vCPUs (AMD EPYC).", "pydefect, finite-size charge corrections, 11 runs: 2 to 3 s each on 4 vCPUs (AMD EPYC), summing to 31 s.", "Its runs, timed or not, include those on the perfect crystal, and any on an element, but not those behind its hull of competing phases."]}}